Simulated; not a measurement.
{"material": "amorphous Si₀.₇Ga₀.₃O₁.₈₅ on SiGe", "family": "amorphous insulators on silicon, germanium and other cubic channels", "design": {"channel": "SiGe", "host": "Si", "guest": "Ga", "share": 0.3, "nitrogen": 0}, "what": "one periodic stack of amorphous Si₀.₇Ga₀.₃O₁.₈₅ and SiGe(001), with two interfaces", "formula": "Ga14Ge44O103Si77", "method": "A stack is periodic, with two abrupt interfaces on SiGe(001), and has no native oxide, interlayer, hydrogen or fixed charge. The insulator has just enough extra anions to take the electrons of the faces' cut bonds. The channel is an unstrained, ordered cell of eight atoms, and not a random alloy. The insulator was melted and quenched between the faces by the learned potential PET-MAD, with every mass set to 25 u, under restraints that keep the channel whole, its back bonds free of anions, the anions apart and the film unpolarised. Then r²SCAN relaxed it for up to about eight steps at one k-point, with the channel's inner planes held, and lined up the two sides by the potentials at their atoms. The insulator's edges are medians over 6 cells of the glass alone, which PET-MAD quenched and r²SCAN relaxed. They are from PBE0 with 1/ε∞ of exact exchange, in one snapshot of PET-MAD's zero-point and 300 K vibrations. The channel's edges are HSE06's at r²SCAN's lattice, with the valence edge raised as spin–orbit coupling raises r²SCAN's. The code is our DFT code, but for the channel's lattice and spin–orbit shift and the glass's ε∞, which are VASP's.", "check_against_measurements": {"summary": "This method failed its check, against internal photoemission from one group on 12 channels and photoemission from seven groups on silicon. Between channels, a change in the insulator's conduction edge over the channel's valence edge was 0.68 eV off (root mean square), where 0.5 was allowed and predicting no change gives 0.70. A change of insulator was 0.69 eV off for electrons, against 0.64, and 0.87 for holes, against 0.92. Without silica, both were about twice as far off as predicting no change. Against internal photoemission, the conduction edges of insulators other than silica lay 0.5 eV too low on silicon, on average, and 0.5 eV too high on germanium. Barriers for holes were 0.7 eV too high on average, and Al₂O₃'s and HfO₂'s on silicon 0.9 to 2.3 eV too high. Nine of the alloy channels weren't compared, SiGe among them. The channel's gap, which the barrier for electrons subtracts, is unchecked, as are the density, the permittivity and the bonds.", "properties": {}}, "caveats": ["The potential feels no long-range field, and it sets where the ions near the interface end up, and so the interface's dipole. Melting eight pairs again in r²SCAN moved their mean barriers by up to 0.7 eV, and the standard errors leave that out.", "A stack has a gap if r²SCAN gives it over 0.3 eV at its one k-point. The others are averaged in, and the mean is unsound if they are the majority.", "By our own rule, a cell is partly crystallised if its cations' strongest Bragg peak is over half a perfect crystal's. Glassy ones have 0.15 to 0.4 of it, and some lie between.", "The hybrid's gaps of these glasses can miss those of real films by about 2 eV either way. Silica's is 9.9 eV against a measured 8.9 (Afanas'ev and Stesmans, 2000)."], "this_stack": {"electron_barrier_ev": 2.78, "hole_barrier_ev": 4.396, "r2scan_gap_at_one_k_point_ev": 0.158}, "mean_of_all_stacks": {"electron_barrier_ev": 2.395, "hole_barrier_ev": 4.782, "percent_with_a_gap": 70.0}, "partly_crystallised": false, "strongest_bragg_peak_of_the_cations": 0.203, "mean_atom_of_the_channel_faces": {"bonds_to_insulator_anions": 2.062, "bonds_to_insulator_cations": 0.0, "bonds_along_the_face": 0.0, "share_with_under_four_bonds": 0.062}, "largest_force_left_ev_angstrom": 0.118, "quench_ps": 13.8, "structure_from_learned_potential": {"lattice_angstrom": [[11.106, 0.0, 0.0], [0.0, 11.106, 0.0], [0.0, 0.0, 33.417]], "sites_fractional": [["Si", 0.0366, 0.0324, 0.4168], ["Ge", 0.2522, 0.2367, 0.4122], ["Si", 0.9862, 0.4594, 0.4118], ["Ge", 0.2862, 0.7596, 0.4002], ["Si", 0.5088, 0.93, 0.4222], ["Ge", 0.7712, 0.2574, 0.4208], ["Si", 0.5473, 0.5034, 0.4322], ["Ge", 0.7604, 0.6853, 0.4255], ["Si", 0.1275, 0.3669, 0.3702], ["Ge", 0.4078, 0.1066, 0.381], ["Si", 0.1245, 0.8796, 0.3751], ["Ge", 0.4039, 0.5994, 0.3711], ["Si", 0.6218, 0.3746, 0.3792], ["Ge", 0.882, 0.1179, 0.3756], ["Si", 0.6374, 0.8469, 0.3734], ["Ge", 0.8859, 0.6079, 0.372], ["Si", 0.9998, 0.2442, 0.3317], ["Ge", 0.2562, 0.0057, 0.3345], ["Si", 0.0032, 0.7508, 0.3339], ["Ge", 0.2475, 0.5021, 0.3317], ["Si", 0.5056, 0.2484, 0.3355], ["Ge", 0.7442, 0.9961, 0.3346], ["Si", 0.5029, 0.7505, 0.3308], ["Ge", 0.7429, 0.495, 0.3329], ["Si", 0.1223, 0.125, 0.2908], ["Ge", 0.3778, 0.375, 0.2908], ["Si", 0.1223, 0.625, 0.2908], ["Ge", 0.3778, 0.875, 0.2908], ["Si", 0.6223, 0.125, 0.2908], ["Ge", 0.8778, 0.375, 0.2908], ["Si", 0.6223, 0.625, 0.2908], ["Ge", 0.8778, 0.875, 0.2908], ["Si", 0.0027, 0.0, 0.2493], ["Ge", 0.2472, 0.25, 0.2493], ["Si", 0.0027, 0.5, 0.2493], ["Ge", 0.2472, 0.75, 0.2493], ["Si", 0.5027, 0.0, 0.2493], ["Ge", 0.7472, 0.25, 0.2493], ["Si", 0.5027, 0.5, 0.2493], ["Ge", 0.7472, 0.75, 0.2493], ["Si", 0.1223, 0.375, 0.2077], ["Ge", 0.3778, 0.125, 0.2077], ["Si", 0.1223, 0.875, 0.2077], ["Ge", 0.3778, 0.625, 0.2077], ["Si", 0.6223, 0.375, 0.2077], ["Ge", 0.8778, 0.125, 0.2077], ["Si", 0.6223, 0.875, 0.2077], ["Ge", 0.8778, 0.625, 0.2077], ["Si", 0.0027, 0.25, 0.1662], ["Ge", 0.2472, 0.0, 0.1662], ["Si", 0.0027, 0.75, 0.1662], ["Ge", 0.2472, 0.5, 0.1662], ["Si", 0.5027, 0.25, 0.1662], ["Ge", 0.7472, 0.0, 0.1662], ["Si", 0.5027, 0.75, 0.1662], ["Ge", 0.7472, 0.5, 0.1662], ["Si", 0.1223, 0.125, 0.1246], ["Ge", 0.3778, 0.375, 0.1246], ["Si", 0.1223, 0.625, 0.1246], ["Ge", 0.3778, 0.875, 0.1246], ["Si", 0.6223, 0.125, 0.1246], ["Ge", 0.8778, 0.375, 0.1246], ["Si", 0.6223, 0.625, 0.1246], ["Ge", 0.8778, 0.875, 0.1246], ["Si", 0.0067, 0.999, 0.08], ["Ge", 0.247, 0.2465, 0.0819], ["Si", 0.9987, 0.5086, 0.0831], ["Ge", 0.244, 0.7521, 0.0818], ["Si", 0.4994, 0.0044, 0.0856], ["Ge", 0.7485, 0.2519, 0.0837], ["Si", 0.5074, 0.5001, 0.0837], ["Ge", 0.7459, 0.7524, 0.0821], ["Si", 0.1276, 0.3887, 0.0445], ["Ge", 0.3844, 0.1212, 0.0411], ["Si", 0.1226, 0.8695, 0.0348], ["Ge", 0.387, 0.6311, 0.0449], ["Si", 0.6309, 0.3804, 0.0415], ["Ge", 0.8866, 0.1405, 0.0427], ["Si", 0.6198, 0.888, 0.0453], ["Ge", 0.8806, 0.6384, 0.0388], ["Si", 0.9828, 0.2965, 0.0041], ["Ge", 0.2808, 0.9806, 0.9954], ["Si", 0.0259, 0.7162, 0.9917], ["Ge", 0.2853, 0.4834, 0.0041], ["Si", 0.4957, 0.2663, 0.003], ["Ge", 0.7578, 0.0069, 0.0055], ["Si", 0.4879, 0.7758, 0.0054], ["Ge", 0.7629, 0.4994, 0.9961], ["Si", 0.5817, 0.4314, 0.5161], ["Si", 0.7191, 0.5391, 0.7095], ["Si", 0.8953, 0.6527, 0.5086], ["Ga", 0.2946, 0.0455, 0.693], ["O", 0.5357, 0.8668, 0.8415], ["Si", 0.908, 0.0846, 0.574], ["O", 0.505, 0.3078, 0.7569], ["Si", 0.9151, 0.0979, 0.8118], ["Si", 0.3398, 0.4243, 0.4843], ["Si", 0.7127, 0.1926, 0.5178], ["Si", 0.0414, 0.0167, 0.8838], ["O", 0.6815, 0.2042, 0.8943], ["O", 0.1313, 0.121, 0.7036], ["O", 0.9197, 0.9865, 0.9069], ["O", 0.2981, 0.5044, 0.9525], ["O", 0.0192, 0.0133, 0.5554], ["O", 0.6163, 0.433, 0.4688], ["O", 0.1877, 0.0454, 0.4988], ["Ga", 0.5026, 0.9295, 0.7921], ["O", 0.601, 0.5649, 0.5345], ["O", 0.5795, 0.7955, 0.6686], ["O", 0.9688, 0.9608, 0.6534], ["O", 0.7439, 0.0162, 0.6703], ["O", 0.4035, 0.6708, 0.8334], ["O", 0.9628, 0.6892, 0.7649], ["O", 0.7418, 0.1996, 0.4701], ["Si", 0.9178, 0.3423, 0.7035], ["Ga", 0.1117, 0.5768, 0.8397], ["O", 0.1462, 0.5905, 0.6807], ["Si", 0.6477, 0.679, 0.9327], ["Ga", 0.1509, 0.5326, 0.933], ["Ga", 0.0597, 0.0911, 0.6529], ["Si", 0.73, 0.1546, 0.6838], ["Si", 0.47, 0.7594, 0.8645], ["Si", 0.5018, 0.1742, 0.7391], ["O", 0.4665, 0.5196, 0.781], ["O", 0.9955, 0.5536, 0.5213], ["Si", 0.4322, 0.8102, 0.6707], ["O", 0.7393, 0.651, 0.739], ["O", 0.1356, 0.9045, 0.8907], ["O", 0.8606, 0.2064, 0.7009], ["Ga", 0.9064, 0.4953, 0.8443], ["O", 0.811, 0.8345, 0.4368], ["O", 0.0873, 0.3978, 0.9083], ["Ga", 0.2855, 0.5903, 0.7065], ["Si", 0.2492, 0.8971, 0.6173], ["O", 0.8013, 0.4084, 0.8719], ["O", 0.3305, 0.925, 0.7914], ["O", 0.6272, 0.9081, 0.7589], ["O", 0.2324, 0.9294, 0.5708], ["O", 0.387, 0.3588, 0.0044], ["O", 0.3978, 0.1605, 0.706], ["O", 0.6297, 0.6895, 0.5989], ["Ga", 0.3596, 0.0262, 0.9021], ["O", 0.5482, 0.6803, 0.896], ["O", 0.8346, 0.1774, 0.5456], ["O", 0.8615, 0.8963, 0.9919], ["Si", 0.8073, 0.2657, 0.8803], ["O", 0.1632, 0.7529, 0.8293], ["O", 0.2869, 0.292, 0.4666], ["O", 0.7108, 0.0612, 0.9582], ["O", 0.5171, 0.0366, 0.9141], ["O", 0.9882, 0.7548, 0.6897], ["O", 0.6036, 0.6398, 0.4318], ["Si", 0.077, 0.6947, 0.6567], ["Si", 0.6603, 0.6887, 0.5516], ["O", 0.5683, 0.7112, 0.9724], ["O", 0.9597, 0.1743, 0.6116], ["O", 0.8149, 0.6116, 0.4705], ["O", 0.7959, 0.8045, 0.6395], ["O", 0.7364, 0.5937, 0.6627], ["O", 0.9804, 0.1412, 0.7711], ["O", 0.88, 0.3884, 0.9874], ["Ga", 0.1731, 0.2126, 0.5037], ["O", 0.5868, 0.4851, 0.7127], ["O", 0.7055, 0.2382, 0.645], ["O", 0.9629, 0.7786, 0.4966], ["O", 0.3906, 0.6764, 0.6786], ["O", 0.7906, 0.9423, 0.5044], ["O", 0.2176, 0.026, 0.6422], ["Si", 0.0938, 0.1942, 0.7464], ["O", 0.8654, 0.8914, 0.7392], ["O", 0.3485, 0.4459, 0.7178], ["O", 0.1945, 0.1761, 0.5585], ["O", 0.7108, 0.551, 0.9481], ["O", 0.624, 0.0762, 0.527], ["O", 0.1641, 0.7937, 0.6351], ["Si", 0.831, 0.9439, 0.6404], ["O", 0.3146, 0.0979, 0.8571], ["O", 0.8217, 0.4399, 0.7202], ["O", 0.8844, 0.3702, 0.4296], ["O", 0.3876, 0.8645, 0.6271], ["Ga", 0.3104, 0.0936, 0.8043], ["O", 0.8133, 0.9939, 0.5946], ["O", 0.2687, 0.0386, 0.9474], ["O", 0.8996, 0.2483, 0.917], ["O", 0.7445, 0.7771, 0.9206], ["Si", 0.823, 0.663, 0.7789], ["O", 0.8109, 0.545, 0.805], ["O", 0.1015, 0.5927, 0.9834], ["O", 0.163, 0.6496, 0.8922], ["O", 0.5716, 0.9456, 0.4655], ["O", 0.7972, 0.02, 0.801], ["Si", 0.2032, 0.7857, 0.8759], ["O", 0.6334, 0.1534, 0.7195], ["O", 0.7796, 0.7827, 0.8025], ["Si", 0.0435, 0.2624, 0.9208], ["Si", 0.983, 0.8047, 0.7344], ["Ga", 0.871, 0.8636, 0.9377], ["Ga", 0.8348, 0.296, 0.6181], ["O", 0.3837, 0.8581, 0.9861], ["Si", 0.8885, 0.8847, 0.4745], ["Si", 0.6446, 0.9417, 0.5081], ["O", 0.5473, 0.2304, 0.9596], ["O", 0.1066, 0.8715, 0.7469], ["Si", 0.7636, 0.9029, 0.7746], ["O", 0.4374, 0.401, 0.519], ["O", 0.0681, 0.2429, 0.9688], ["Si", 0.0824, 0.4694, 0.4943], ["O", 0.226, 0.4953, 0.5026], ["O", 0.8155, 0.4328, 0.5906], ["O", 0.6522, 0.3165, 0.5342], ["O", 0.6105, 0.816, 0.5314], ["O", 0.3451, 0.8213, 0.8866], ["O", 0.2129, 0.1859, 0.7734], ["Si", 0.3501, 0.5847, 0.799], ["O", 0.4042, 0.4939, 0.4472], ["O", 0.9941, 0.7571, 0.9473], ["Si", 0.6138, 0.1308, 0.9301], ["O", 0.3749, 0.9046, 0.7032], ["O", 0.0174, 0.0219, 0.8358], ["O", 0.1292, 0.141, 0.4277], ["O", 0.9953, 0.6396, 0.6214], ["O", 0.8052, 0.6797, 0.5458], ["O", 0.3817, 0.8587, 0.4282], ["O", 0.4719, 0.0958, 0.7803], ["O", 0.9779, 0.9873, 0.4583], ["O", 0.0409, 0.3247, 0.7295], ["Si", 0.6778, 0.7235, 0.6429], ["Ga", 0.8857, 0.5284, 0.626], ["Si", 0.1643, 0.0366, 0.5466], ["O", 0.2905, 0.6678, 0.7617], ["Si", 0.475, 0.4392, 0.7404], ["O", 0.8665, 0.2071, 0.8397], ["O", 0.0979, 0.1476, 0.8968], ["O", 0.0637, 0.5173, 0.4481], ["Ga", 0.2194, 0.8115, 0.7791], ["O", 0.937, 0.3866, 0.6571], ["O", 0.2409, 0.5058, 0.8171], ["O", 0.0581, 0.3281, 0.4995]]}, "structure_after_r2scan": {"lattice_angstrom": [[11.106, 0.0, 0.0], [0.0, 11.106, 0.0], [0.0, 0.0, 33.417]], "sites_fractional": [["Si", 0.0323, 0.024, 0.4153], ["Ge", 0.2443, 0.2299, 0.4128], ["Si", 0.9842, 0.4567, 0.4121], ["Ge", 0.2846, 0.7599, 0.3994], ["Si", 0.5002, 0.9344, 0.4229], ["Ge", 0.7683, 0.2558, 0.4201], ["Si", 0.5376, 0.4971, 0.428], ["Ge", 0.763, 0.6597, 0.4303], ["Si", 0.1275, 0.3666, 0.371], ["Ge", 0.4019, 0.1055, 0.3808], ["Si", 0.1226, 0.8761, 0.3743], ["Ge", 0.3998, 0.5993, 0.3713], ["Si", 0.6205, 0.3671, 0.3788], ["Ge", 0.882, 0.1197, 0.3758], ["Si", 0.621, 0.8701, 0.3703], ["Ge", 0.8826, 0.6061, 0.3724], ["Si", 0.0, 0.2449, 0.3318], ["Ge", 0.2547, 0.0026, 0.334], ["Si", 0.0004, 0.7488, 0.3337], ["Ge", 0.2463, 0.5006, 0.3315], ["Si", 0.5034, 0.2452, 0.3352], ["Ge", 0.7488, 0.0, 0.3337], ["Si", 0.5007, 0.7485, 0.3313], ["Ge", 0.7403, 0.4911, 0.3332], ["Si", 0.1223, 0.125, 0.2908], ["Ge", 0.3778, 0.375, 0.2908], ["Si", 0.1223, 0.625, 0.2908], ["Ge", 0.3778, 0.875, 0.2908], ["Si", 0.6223, 0.125, 0.2908], ["Ge", 0.8778, 0.375, 0.2908], ["Si", 0.6223, 0.625, 0.2908], ["Ge", 0.8778, 0.875, 0.2908], ["Si", 0.0027, 0.0, 0.2493], ["Ge", 0.2472, 0.25, 0.2493], ["Si", 0.0027, 0.5, 0.2493], ["Ge", 0.2472, 0.75, 0.2493], ["Si", 0.5027, 0.0, 0.2493], ["Ge", 0.7472, 0.25, 0.2493], ["Si", 0.5027, 0.5, 0.2493], ["Ge", 0.7472, 0.75, 0.2493], ["Si", 0.1223, 0.375, 0.2077], ["Ge", 0.3778, 0.125, 0.2077], ["Si", 0.1223, 0.875, 0.2077], ["Ge", 0.3778, 0.625, 0.2077], ["Si", 0.6223, 0.375, 0.2077], ["Ge", 0.8778, 0.125, 0.2077], ["Si", 0.6223, 0.875, 0.2077], ["Ge", 0.8778, 0.625, 0.2077], ["Si", 0.0027, 0.25, 0.1662], ["Ge", 0.2472, 0.0, 0.1662], ["Si", 0.0027, 0.75, 0.1662], ["Ge", 0.2472, 0.5, 0.1662], ["Si", 0.5027, 0.25, 0.1662], ["Ge", 0.7472, 0.0, 0.1662], ["Si", 0.5027, 0.75, 0.1662], ["Ge", 0.7472, 0.5, 0.1662], ["Si", 0.1223, 0.125, 0.1246], ["Ge", 0.3778, 0.375, 0.1246], ["Si", 0.1223, 0.625, 0.1246], ["Ge", 0.3778, 0.875, 0.1246], ["Si", 0.6223, 0.125, 0.1246], ["Ge", 0.8778, 0.375, 0.1246], ["Si", 0.6223, 0.625, 0.1246], ["Ge", 0.8778, 0.875, 0.1246], ["Si", 0.0046, 0.9981, 0.0799], ["Ge", 0.2448, 0.2483, 0.0822], ["Si", 0.9975, 0.509, 0.0827], ["Ge", 0.2468, 0.7496, 0.0816], ["Si", 0.4962, 0.0066, 0.0862], ["Ge", 0.7484, 0.2495, 0.0837], ["Si", 0.5054, 0.5013, 0.0839], ["Ge", 0.7442, 0.7531, 0.0827], ["Si", 0.1248, 0.3877, 0.0433], ["Ge", 0.3792, 0.1213, 0.0411], ["Si", 0.1203, 0.8653, 0.0355], ["Ge", 0.3878, 0.6282, 0.0422], ["Si", 0.6253, 0.377, 0.0429], ["Ge", 0.8809, 0.1348, 0.0406], ["Si", 0.6148, 0.8874, 0.0467], ["Ge", 0.8728, 0.6361, 0.0384], ["Si", 0.9768, 0.2945, 0.0045], ["Ge", 0.2747, 0.976, 0.9972], ["Si", 0.0193, 0.7164, 0.9932], ["Ge", 0.2833, 0.4783, 0.0027], ["Si", 0.4918, 0.2655, 0.0041], ["Ge", 0.7483, 0.9983, 0.0042], ["Si", 0.4889, 0.78, 0.0045], ["Ge", 0.7543, 0.4927, 0.9979], ["Si", 0.576, 0.4302, 0.5133], ["Si", 0.6957, 0.5288, 0.7097], ["Si", 0.8889, 0.6447, 0.5124], ["Ga", 0.2698, 0.0304, 0.6942], ["O", 0.5174, 0.8607, 0.8436], ["Si", 0.8928, 0.0782, 0.5738], ["O", 0.4863, 0.2964, 0.7541], ["Si", 0.8955, 0.0886, 0.8131], ["Si", 0.3334, 0.4181, 0.4831], ["Si", 0.7059, 0.1909, 0.5166], ["Si", 0.0285, 0.0112, 0.8841], ["O", 0.6689, 0.1941, 0.8945], ["O", 0.1064, 0.1069, 0.7041], ["O", 0.9077, 0.9789, 0.9071], ["O", 0.2844, 0.5107, 0.9515], ["O", 0.0035, 0.0067, 0.5551], ["O", 0.6072, 0.43, 0.4658], ["O", 0.1725, 0.0412, 0.4992], ["Ga", 0.484, 0.9213, 0.7945], ["O", 0.5946, 0.5651, 0.5307], ["O", 0.5574, 0.7819, 0.6682], ["O", 0.9492, 0.9492, 0.6496], ["O", 0.725, 0.005, 0.6683], ["O", 0.3971, 0.6619, 0.8322], ["O", 0.942, 0.6776, 0.7637], ["O", 0.7371, 0.195, 0.4689], ["Si", 0.8943, 0.3302, 0.7041], ["Ga", 0.0934, 0.5666, 0.8421], ["O", 0.1218, 0.5861, 0.6835], ["Si", 0.6432, 0.671, 0.9321], ["Ga", 0.1326, 0.5295, 0.935], ["Ga", 0.0388, 0.0795, 0.6532], ["Si", 0.7083, 0.1425, 0.6823], ["Si", 0.4549, 0.749, 0.866], ["Si", 0.4802, 0.1611, 0.7382], ["O", 0.4447, 0.5051, 0.7804], ["O", 0.9945, 0.5509, 0.5242], ["Si", 0.4098, 0.797, 0.6703], ["O", 0.718, 0.6396, 0.7392], ["O", 0.1258, 0.9013, 0.8894], ["O", 0.8379, 0.1945, 0.7002], ["Ga", 0.8882, 0.4892, 0.8454], ["O", 0.7898, 0.8159, 0.4385], ["O", 0.0737, 0.3937, 0.909], ["Ga", 0.2635, 0.582, 0.7081], ["Si", 0.229, 0.887, 0.6174], ["O", 0.782, 0.4013, 0.8722], ["O", 0.3118, 0.9162, 0.791], ["O", 0.6083, 0.8987, 0.7609], ["O", 0.2138, 0.9206, 0.5708], ["O", 0.3808, 0.3522, 0.9962], ["O", 0.3733, 0.1455, 0.7063], ["O", 0.6097, 0.6782, 0.598], ["Ga", 0.3377, 0.0326, 0.9041], ["O", 0.5379, 0.6733, 0.8971], ["O", 0.8255, 0.1746, 0.5451], ["O", 0.843, 0.8794, 0.9909], ["Si", 0.7921, 0.2591, 0.8807], ["O", 0.1471, 0.7431, 0.83], ["O", 0.2794, 0.284, 0.4671], ["O", 0.6973, 0.038, 0.9555], ["O", 0.4946, 0.0425, 0.9152], ["O", 0.9651, 0.7529, 0.6893], ["O", 0.6038, 0.6318, 0.4279], ["Si", 0.0554, 0.6883, 0.6579], ["Si", 0.6506, 0.6848, 0.5516], ["O", 0.58, 0.7329, 0.971], ["O", 0.9426, 0.1657, 0.612], ["O", 0.8078, 0.5917, 0.4758], ["O", 0.7729, 0.795, 0.6367], ["O", 0.7166, 0.5846, 0.6627], ["O", 0.9555, 0.1288, 0.7709], ["O", 0.8727, 0.3843, 0.9874], ["Ga", 0.1633, 0.2082, 0.5051], ["O", 0.562, 0.4781, 0.7114], ["O", 0.6866, 0.2271, 0.6435], ["O", 0.9492, 0.77, 0.4964], ["O", 0.366, 0.6635, 0.6773], ["O", 0.7833, 0.9423, 0.5025], ["O", 0.1967, 0.0151, 0.6424], ["Si", 0.0695, 0.1812, 0.7468], ["O", 0.8462, 0.8834, 0.741], ["O", 0.3254, 0.4353, 0.7169], ["O", 0.1796, 0.1689, 0.5595], ["O", 0.6899, 0.54, 0.9508], ["O", 0.6166, 0.0756, 0.5264], ["O", 0.1439, 0.7835, 0.6351], ["Si", 0.8106, 0.9337, 0.6378], ["O", 0.2983, 0.0898, 0.8566], ["O", 0.7957, 0.4265, 0.7199], ["O", 0.8804, 0.369, 0.4291], ["O", 0.3674, 0.8529, 0.6266], ["Ga", 0.2905, 0.0837, 0.8041], ["O", 0.794, 0.9873, 0.5923], ["O", 0.2485, 0.0328, 0.9491], ["O", 0.8867, 0.2427, 0.9167], ["O", 0.7542, 0.7473, 0.9155], ["Si", 0.8038, 0.6502, 0.7789], ["O", 0.7955, 0.5301, 0.8039], ["O", 0.083, 0.5853, 0.9853], ["O", 0.141, 0.6427, 0.8929], ["O", 0.5634, 0.9459, 0.4659], ["O", 0.7785, 0.0073, 0.804], ["Si", 0.1869, 0.7767, 0.8767], ["O", 0.6093, 0.1379, 0.7171], ["O", 0.761, 0.7689, 0.803], ["Si", 0.0304, 0.2577, 0.921], ["Si", 0.963, 0.7963, 0.7351], ["Ga", 0.8619, 0.8517, 0.9369], ["Ga", 0.8176, 0.2875, 0.6183], ["O", 0.3812, 0.8586, 0.9855], ["Si", 0.8754, 0.8742, 0.4732], ["Si", 0.6381, 0.9407, 0.5083], ["O", 0.5563, 0.2234, 0.9634], ["O", 0.0892, 0.8592, 0.7469], ["Si", 0.7446, 0.892, 0.7767], ["O", 0.4325, 0.3983, 0.5173], ["O", 0.0569, 0.2373, 0.9685], ["Si", 0.0769, 0.4675, 0.4952], ["O", 0.2213, 0.491, 0.5017], ["O", 0.8004, 0.4251, 0.5911], ["O", 0.6473, 0.3166, 0.5318], ["O", 0.6061, 0.814, 0.5313], ["O", 0.3287, 0.8026, 0.8875], ["O", 0.1896, 0.1727, 0.7732], ["Si", 0.3337, 0.5749, 0.8003], ["O", 0.3952, 0.4837, 0.4448], ["O", 0.9974, 0.7622, 0.9485], ["Si", 0.6033, 0.1226, 0.9311], ["O", 0.3518, 0.8903, 0.7028], ["O", 0.0023, 0.0165, 0.836], ["O", 0.1226, 0.1333, 0.4276], ["O", 0.9752, 0.6306, 0.6225], ["O", 0.797, 0.6754, 0.5488], ["O", 0.3773, 0.8576, 0.4283], ["O", 0.4526, 0.0869, 0.7803], ["O", 0.9675, 0.9699, 0.4545], ["O", 0.0174, 0.3117, 0.7298], ["Si", 0.6566, 0.7127, 0.6423], ["Ga", 0.8664, 0.5191, 0.6281], ["Si", 0.1484, 0.0302, 0.547], ["O", 0.2727, 0.6569, 0.7625], ["Si", 0.452, 0.4281, 0.7394], ["O", 0.85, 0.2015, 0.8395], ["O", 0.0845, 0.143, 0.8964], ["O", 0.0533, 0.5188, 0.4496], ["Ga", 0.2011, 0.8006, 0.7802], ["O", 0.9168, 0.3766, 0.6581], ["O", 0.2252, 0.4986, 0.8196], ["O", 0.0517, 0.3259, 0.4988]]}, "definitions": "The barrier for holes is the channel's valence edge less the insulator's, and that for electrons is the insulator's conduction edge less the channel's. By our own rule, the glass's valence edge passes over one filled level for every 20 anions, which in oxides usually puts it 0.2 to 0.7 eV under the highest, and with nitrogen can put it further. Its conduction edge passes over up to as many empty levels that are spread over fewer than ten atoms.", "run_times": ["r²SCAN and HSE06 on the channel's crystal in our DFT code (8 atoms): 40 s on 16 vCPUs (AMD EPYC).", "melt, quench and vibrations of the glass with PET-MAD, 6 runs (114 atoms): 1,283 to 2,801 s each on 4 vCPUs (AMD EPYC, Intel Xeon).", "r²SCAN relaxation of the glass in our DFT code, 6 runs (114 atoms): 145 to 784 s each on 16 vCPUs (AMD EPYC, Intel Xeon).", "levels of the glass in our DFT code, once with HSE06 and twice with dielectric-dependent PBE0, 6 runs (114 atoms): 273 to 791 s each on 16 vCPUs (AMD EPYC, Intel Xeon).", "melt and quench of the insulator on the channel with PET-MAD, 10 runs (238 atoms): 671 to 2,438 s each on 16 vCPUs (AMD EPYC, Intel Xeon).", "r²SCAN relaxation of the stack in our DFT code, 10 runs (238 atoms): 186 to 750 s each on 16 vCPUs (AMD EPYC, Intel Xeon)."]}